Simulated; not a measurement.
{"title": "Infrared bands before and after a step. SiH₃CH₃(g) → SiH₂CH₃* + H*, at the two atoms of one dimer (bare Ge and bare Ge) on otherwise H-covered Si(001)-2×1", "sort": "dissociative adsorption", "process": "epitaxy on Si from the vapour, or its doping, pretreatment or contamination", "equation": "SiH₃CH₃(g) → SiH₂CH₃* + H*", "surface": "H-covered Si(001)-2×1: rows of dimers, eight to a cell. Each dangling bond bears H, except at the reacting site. The site is the two atoms of one dimer (Ge and Ge), which are bare. What it costs to uncover a site isn't counted. In the equation, * marks a group on the surface.", "molecules": ["methylsilane"], "series": [{"series": "dissociative adsorption, as the site's atoms change (reaction: SiH₃CH₃(g) → SiH₂CH₃* + H*; crystal: Si; face: (001)-2×1; cover of the other sites: H; site: the two atoms of one dimer)", "what_changes": "the site's atoms", "here": "at the two atoms of one dimer (bare Ge and bare Ge)"}, {"series": "dissociative adsorption, as the reaction changes (crystal: Si; face: (001)-2×1; cover of the other sites: H; at the two atoms of one dimer (bare Ge and bare Ge))", "what_changes": "the reaction", "here": "SiH₃CH₃(g) → SiH₂CH₃* + H*"}, {"series": "dissociative adsorption, as the cover of the other sites changes (reaction: SiH₃CH₃(g) → SiH₂CH₃* + H*; crystal: Si; face: (001)-2×1; at the two atoms of one dimer (bare Ge and bare Ge))", "what_changes": "the cover of the other sites", "here": "H"}, {"series": "dissociative adsorption, as the face changes (reaction: SiH₃CH₃(g) → SiH₂CH₃* + H*; crystal: Si; cover of the other sites: H; site's atoms: Ge and Ge)", "what_changes": "the face", "here": "(001)-2×1, at the two atoms of one dimer (bare Ge and bare Ge)"}], "method": {"structures": "The slab has 7 atomic layers, and was built at the bulk's r²SCAN+rVV10 lattice constants. Its lowest two layers are held, as is the underside's ending of H. The top's reconstruction and cover were chosen, and weren't tested against others. A learned potential (or in a few steps a rule) proposed the step's product, and r²SCAN+rVV10 in our DFT code relaxed it and the surface before the step. Lower forms may exist. The periodic cell is 15.37 by 15.37 Å at 90°, with about 10 Å of vacuum along z. For this record each method relaxed all but the 64 held atoms again, in that same cell, by our quasi-Newton optimiser on VASP's forces, to 0.015 eV/Å unless a doubt says otherwise.", "dft": "Plane-wave PAW DFT in VASP 6.6.1, with a cutoff of 520 eV, the single k-point (0.25, 0.25), Gaussian smearing of 0.02 eV, a dipole correction, and no spin unless a note says so. A value is r²SCAN+rVV10's unless it names another method.", "vibrations": "Each method's force constants are from central differences of its forces, at ±0.03 Å, or ±0.015 Å for an H on C, N, O, F or another H. Only the atoms whose positions are listed move: the added and the reacting groups, some other groups whose bond to H the step stretches, shortens or turns, and some of the atoms that hold them. The others are held in place, and atoms that a translation of the slab relates share their constants.", "bands": "A band gathers nearby modes with one assignment, and gives their summed intensity and their mean wavenumber, weighted by the intensities of r²SCAN+rVV10's modes. Another method's modes, and those with every moving H replaced by D, are matched by overlap, and left out where that is poor. Modes under 300 cm⁻¹ aren't given, nor the slab's own, nor most that are dark because like groups move out of phase. A band's coupling is the kinetic energy that the held neighbours would have as free masses, as a share of its own. It's stated from 4%, where the band is less sure, and the band is left out from 8%, or from 30% for a ligand's own motion. Some that are given still lie among the slab's own phonons, and would mix with them.", "assignments": "Our code makes the assignments, by each bond's share of the potential energy and the bends' kinetic energies. Shares are rough for bends, and for bonds in a ring or a bridge, so a name with a share under half is unsure too. “On” lists a group's bonded neighbours, and a dash says nothing of a bond's order. Symmetric and antisymmetric compare a bridge's bonds to like atoms, and otherwise the like bonds of the atom that is named first. A force constant is the Cartesian one between the bond's two atoms, along the bond, and not a valence one.", "intensities": "An intensity is the usual double-harmonic one, per mole of cells, for only the named directions of the field. The normal one is from the slope of the whole cell's dipole, so it includes the slab's screening, and is that for a field in the vacuum. That slope is found from the forces in fields of ±0.1 V/Å. The in-plane one sums both directions, from PBEsol's Born charges by perturbation theory, with no dipole correction. These are rough on so few k-points, and what their sum misses zero by is taken off the slab's own heavy atoms. ", "anharmonicity": "“With anharmonicity” is an estimate for stretches of H, which takes each bond as a Morse oscillator whose exponent is from DFT's forces at ±0.06 Å, with one exponent for all of a carbon's H. It's rough for hydrogen-bonded groups."}, "known_errors": ["Against 31 measured bands of groups on semiconductors, r²SCAN+rVV10's wavenumbers (with anharmonicity for stretches of H, and otherwise harmonic) are a median 0.6% off, or 12 cm⁻¹, with 12 too high. 30 are within 6%, and the worst is 7% off. Of 23 differences of 20 cm⁻¹ or more between like bands, 23 have the right sign, and their median error is 30%. That passed our marks, which were a median of 2.5%, nine in ten within 6%, four signs in five, and differences to 50%.", "Intensities weren't checked on surfaces. In 21 measured bands of 8 small gases, r²SCAN+rVV10's are a median 18% off, and lie between 0.7 and 1.6 times the measured ones, which are themselves unsure by 10 to 20%.", "On 10 structures, letting one more shell of atoms move moved the bands above 1200 cm⁻¹ by a median of under 0.1% (at most 0.9%), and moved or split the lower ones by a median 0.7% (at most 7.4%). The former's intensities of over 10 km/mol changed by a median of under 1% (at most 87%).", "On 10 structures, a cutoff of 800 eV with finer grids (or on a metal a finer k-mesh and semicore shells) moved the bands above 1200 cm⁻¹ by a median 0.4% (at most 0.9%), and moved or split the lower ones by a median 0.2% (at most 2.1%). The former's intensities of over 10 km/mol changed by a median 3% (at most 25%).", "Wavenumbers are unscaled, and are for this one structure at rest, with its periodic images moving in phase. Overtones, Fermi resonances, line widths, temperature, other conformers and sites, and coupling to groups that are held are all left out."], "after_the_step": {"moving_atoms": "Ge₂SiCH₆", "modes_given": "19 of 30", "bands": [{"assignment": "antisymmetric C–H stretch of CH₃ on Si", "at": "C160", "modes": 2, "harmonic_per_cm": {"r²SCAN+rVV10": 3105, "rev-vdW-DF2": 3015, "PBEsol": 3045}, "range_per_cm": [3098, 3114], "with_anharmonicity_per_cm": 2978, "harmonic_with_D_per_cm": 2297, "normal_intensity_km_per_mol": {"r²SCAN+rVV10": 3.6, "rev-vdW-DF2": 3.3, "PBEsol": 1.0}, "in_plane_intensity_km_per_mol": {"PBEsol": 1.7}, "bond_Å": {"r²SCAN+rVV10": 1.093, "rev-vdW-DF2": 1.102, "PBEsol": 1.102}, "force_constant_eV_per_Å2": 30.3}, {"assignment": "symmetric C–H stretch of CH₃ on Si", "at": "C160", "modes": 1, "harmonic_per_cm": {"r²SCAN+rVV10": 3016, "rev-vdW-DF2": 2935, "PBEsol": 2954}, "with_anharmonicity_per_cm": 2889, "harmonic_with_D_per_cm": 2165, "normal_intensity_km_per_mol": {"r²SCAN+rVV10": 0.1, "rev-vdW-DF2": 0.1, "PBEsol": 0.2}, "in_plane_intensity_km_per_mol": {"PBEsol": 0.8}, "bond_Å": {"r²SCAN+rVV10": 1.093, "rev-vdW-DF2": 1.102, "PBEsol": 1.103}, "force_constant_eV_per_Å2": 30.3}, {"assignment": "Si–H stretch of SiH₂ on C and Ge", "at": "Si159", "modes": 2, "harmonic_per_cm": {"r²SCAN+rVV10": 2185, "rev-vdW-DF2": 2115, "PBEsol": 2122}, "range_per_cm": [2178, 2196], "by_field_per_cm": {"normal": 2196, "in_plane": 2182}, "with_anharmonicity_per_cm": 2107, "harmonic_with_D_per_cm": 1570, "bond_Å": {"r²SCAN+rVV10": 1.488, "rev-vdW-DF2": 1.5, "PBEsol": 1.502}, "force_constant_eV_per_Å2": 16.3}, {"assignment": "Ge–H stretch of GeH on Ge and two Si", "at": "Ge11", "modes": 1, "harmonic_per_cm": {"r²SCAN+rVV10": 2067, "rev-vdW-DF2": 1973, "PBEsol": 2007}, "with_anharmonicity_per_cm": 1986, "harmonic_with_D_per_cm": 1471, "normal_intensity_km_per_mol": {"r²SCAN+rVV10": 23, "rev-vdW-DF2": 22, "PBEsol": 18}, "in_plane_intensity_km_per_mol": {"PBEsol": 37}, "bond_Å": {"r²SCAN+rVV10": 1.539, "rev-vdW-DF2": 1.555, "PBEsol": 1.547}, "force_constant_eV_per_Å2": 15.1}, {"assignment": "antisymmetric deformation of CH₃ on Si", "at": "C160", "modes": 2, "harmonic_per_cm": {"r²SCAN+rVV10": 1435, "rev-vdW-DF2": 1397, "PBEsol": 1372}, "harmonic_with_D_per_cm": 1036, "normal_intensity_km_per_mol": {"r²SCAN+rVV10": 5.8, "rev-vdW-DF2": 5.7, "PBEsol": 5.2}, "in_plane_intensity_km_per_mol": {"PBEsol": 25}}, {"assignment": "umbrella of CH₃ on Si", "at": "C160", "modes": 1, "harmonic_per_cm": {"r²SCAN+rVV10": 1261, "rev-vdW-DF2": 1234, "PBEsol": 1205}, "harmonic_with_D_per_cm": 990, "normal_intensity_km_per_mol": {"r²SCAN+rVV10": 0.0, "rev-vdW-DF2": 0.0, "PBEsol": 0.1}, "in_plane_intensity_km_per_mol": {"PBEsol": 4.8}}, {"assignment": "scissor of SiH₂ on C and Ge", "at": "Si159", "modes": 1, "harmonic_per_cm": {"r²SCAN+rVV10": 938, "rev-vdW-DF2": 905, "PBEsol": 887}, "harmonic_with_D_per_cm": 688}, {"assignment": "rock of CH₃ on Si", "at": "C160", "share_percent": 59, "mixed_with": "wag of SiH₂ on C and Ge (21%)", "modes": 2, "harmonic_per_cm": {"r²SCAN+rVV10": 862, "rev-vdW-DF2": 838, "PBEsol": 822}, "range_per_cm": [860, 882], "harmonic_with_D_per_cm": 672, "normal_intensity_km_per_mol": {"r²SCAN+rVV10": 110, "rev-vdW-DF2": 96, "PBEsol": 100}, "in_plane_intensity_km_per_mol": {"PBEsol": 230}}, {"assignment": "Si–C stretch of CH₃ on Si", "at": "C160", "share_percent": 73, "mixed_with": "wag of SiH₂ on C and Ge (19%)", "modes": 1, "harmonic_per_cm": {"r²SCAN+rVV10": 710, "rev-vdW-DF2": 690, "PBEsol": 697}, "harmonic_with_D_per_cm": 632, "normal_intensity_km_per_mol": {"r²SCAN+rVV10": 13, "rev-vdW-DF2": 15, "PBEsol": 11}, "in_plane_intensity_km_per_mol": {"PBEsol": 39}, "bond_Å": {"r²SCAN+rVV10": 1.869, "rev-vdW-DF2": 1.882, "PBEsol": 1.874}, "force_constant_eV_per_Å2": 14.4}, {"assignment": "rock of CH₃ on Si", "at": "C160", "share_percent": 39, "mixed_with": "wag of SiH₂ on C and Ge (36%); Si–C stretch of CH₃ on Si (23%)", "modes": 1, "harmonic_per_cm": {"r²SCAN+rVV10": 673, "rev-vdW-DF2": 653, "PBEsol": 640}, "harmonic_with_D_per_cm": 497, "normal_intensity_km_per_mol": {"r²SCAN+rVV10": 4.6, "rev-vdW-DF2": 5.9, "PBEsol": 8.7}, "in_plane_intensity_km_per_mol": {"PBEsol": 22}}, {"assignment": "twist of SiH₂ on C and Ge", "at": "Si159", "share_percent": 70, "mixed_with": "rock of CH₃ on Si (27%)", "modes": 1, "harmonic_per_cm": {"r²SCAN+rVV10": 608, "rev-vdW-DF2": 586, "PBEsol": 576}, "harmonic_with_D_per_cm": 436, "normal_intensity_km_per_mol": {"r²SCAN+rVV10": 0.0, "rev-vdW-DF2": 0.0, "PBEsol": 0.0}}, {"assignment": "bend of GeH on Ge and two Si", "at": "Ge11", "modes": 2, "harmonic_per_cm": {"r²SCAN+rVV10": 567, "rev-vdW-DF2": 539, "PBEsol": 541}, "range_per_cm": [559, 571], "harmonic_with_D_per_cm": 405, "normal_intensity_km_per_mol": {"r²SCAN+rVV10": 0.5, "rev-vdW-DF2": 0.5, "PBEsol": 0.4}}, {"assignment": "rock of SiH₂ on C and Ge", "at": "Si159", "mixed_with": "rock of CH₃ on Si (17%)", "modes": 1, "harmonic_per_cm": {"r²SCAN+rVV10": 437, "rev-vdW-DF2": 420, "PBEsol": 409}, "harmonic_with_D_per_cm": 326, "normal_intensity_km_per_mol": {"r²SCAN+rVV10": 1.6, "rev-vdW-DF2": 1.6, "PBEsol": 0.9}, "in_plane_intensity_km_per_mol": {"PBEsol": 0.0}}, {"assignment": "Ge–Si stretch of SiH₂ on C and Ge", "at": "Si159", "modes": 1, "harmonic_per_cm": {"r²SCAN+rVV10": 344, "rev-vdW-DF2": 331, "PBEsol": 333}, "harmonic_with_D_per_cm": 332, "normal_intensity_km_per_mol": {"r²SCAN+rVV10": 0.0, "rev-vdW-DF2": 0.0, "PBEsol": 0.0}, "in_plane_intensity_km_per_mol": {"PBEsol": 0.7}, "bond_Å": {"r²SCAN+rVV10": 2.384, "rev-vdW-DF2": 2.4, "PBEsol": 2.39}, "force_constant_eV_per_Å2": 8.3}], "agreement": "rev-vdW-DF2's wavenumbers lie a mean 3.3% below r²SCAN+rVV10's, and it agrees on the order of 15 of 15 pairs of bands 20 to 200 cm⁻¹ apart. PBEsol's wavenumbers lie a mean 3.9% below r²SCAN+rVV10's, and it agrees on the order of 15 of 15 pairs of bands 20 to 200 cm⁻¹ apart."}, "difference_spectrum": {"about": "r²SCAN+rVV10's harmonic spectrum of the moving groups alone, after the step less before, for a field along the normal, with Gaussian lines 20 cm⁻¹ wide at half height. These are its largest peaks above 1000 cm⁻¹ that come from the bands given, each as the km/mol of one line of the same height. A band that only shifts makes a loss beside a gain, though one of the two can be too low or too weak to be listed. Gases aren't included. Nor are any groups that were held, whose intensities can change by as much or more, as an adsorbate screens or turns them.", "peaks": [{"per_cm": 3098, "gain": 3.5, "mostly": "antisymmetric C–H stretch of CH₃ on Si"}, {"per_cm": 2196, "mostly": "Si–H stretch of SiH₂ on C and Ge"}, {"per_cm": 2067, "gain": 23, "mostly": "Ge–H stretch of GeH on Ge and two Si"}, {"per_cm": 1437, "gain": 5.8, "mostly": "antisymmetric deformation of CH₃ on Si"}]}, "notes": ["No bands were calculated before the step, where the reacting site has only bare atoms."], "run_times": ["r²SCAN+rVV10 relaxation in VASP, after a rough warm-up in PBEsol (166 atoms): 1,117 s on 32 vCPUs (AMD EPYC).", "r²SCAN+rVV10 force constants and dipole derivatives by finite differences in VASP, after a rough warm-up in PBEsol, 3 runs (166 atoms): 6,736 to 19,064 s each on 32 vCPUs (AMD EPYC).", "r²SCAN+rVV10 forces in two fields along the normal in VASP, after a rough warm-up in PBEsol (166 atoms): 1,530 s on 32 vCPUs (AMD EPYC).", "rev-vdW-DF2 relaxation in VASP, after a rough warm-up in PBEsol (166 atoms): 2,255 s on 16 vCPUs (AMD EPYC).", "rev-vdW-DF2 force constants and dipole derivatives by finite differences in VASP, after a rough warm-up in PBEsol, 2 runs (166 atoms): 6,719 to 14,347 s each on 16 vCPUs (AMD EPYC, Intel Xeon).", "rev-vdW-DF2 forces in two fields along the normal in VASP, after a rough warm-up in PBEsol (166 atoms): 1,421 s on 16 vCPUs (AMD EPYC).", "PBEsol relaxation in VASP, after a rough warm-up in PBEsol (166 atoms): 1,557 s on 16 vCPUs (AMD EPYC).", "PBEsol force constants and dipole derivatives by finite differences in VASP, after a rough warm-up in PBEsol, 2 runs (166 atoms): 4,309 to 18,433 s each on 16 vCPUs (AMD EPYC, Intel Xeon).", "PBEsol Born charges by perturbation theory in VASP, after a rough warm-up in PBEsol (166 atoms): 4,174 s on 16 vCPUs (AMD EPYC).", "PBEsol forces in two fields along the normal in VASP, after a rough warm-up in PBEsol (166 atoms): 1,157 s on 16 vCPUs (Intel Xeon)."]}